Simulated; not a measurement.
{"formula": "CsMnTiBr6", "space_group": "C2", "property": "effective masses", "method": {"name": "r²SCAN+U+rVV10 without spin–orbit coupling or phonons, as the bare bands' conductivity masses, averaged over each edge's carriers at 300 K", "program": "The DFT code and BoltzTraP2 26.3.1"}, "notes": ["A carrier's mass is the harmonic mean over directions.", "The distance to the next band is the least at one k-point, among the states within 0.1 eV of the edge.", "A density-of-states mass is that of one band with both spins which would hold as many carriers.", "The moments are held in their order, which a real crystal may have lost at 300 K. Another order, even of nearly the same energy, can halve or double a heavy mass.", "Values are capped at 50 mₑ. A heavier mass is only rough, and the interpolation's noise can make it far too light.", "These masses can depend strongly on the U, and with the same U two codes differed by a quarter in one of our tests. Real carriers in such a crystal may hop as small polarons, which are left out.", "Coordinates of k are in the reciprocal axes of the conventional cell.", "The remaining notes are on the crystal's structure and ground state.", "The crystal's structure is within 0.1 Å of space group P312.", "In our tests on five chlorides and bromides, the gap in r²SCAN with a U was up to 1.5 eV too narrow.", "r²SCAN+U+rVV10 can choose the wrong magnetic order, or give one to a crystal that really has none.", "With a U, an order of the d orbitals can distort a crystal far more than it really does."], "caution": "Some of these results are doubtful; see the notes after them.", "values": {"electron_mass_mₑ": 12, "electron_masses_by_direction_mₑ": {"at 3° from the normal to the bc plane": 4.7, "at 3° from c": "over 50", "along b": "over 50"}, "electron_density_of_states_mass_mₑ": 8.0, "effective_density_of_conduction_states_at_300_K_per_cm3": 5.7e+20, "conduction_bottom_at": "zone-boundary point k = (0.5, 0.5, −0.5)", "distance_to_the_next_conduction_band_of_its_spin_eV": 0.06, "distance_to_the_conduction_bottom_of_the_other_spin_eV": 0.7, "hole_mass_mₑ": 6.7, "hole_masses_by_direction_mₑ": {"along a": 2.4, "along c": 48, "along b": "over 50"}, "hole_density_of_states_mass_mₑ": 7.2, "effective_density_of_valence_states_at_300_K_per_cm3": 4.8e+20, "valence_top_at": "zone-boundary point k = (0.5, 0.5, −0.5)", "distance_to_the_next_valence_band_of_its_spin_eV": 0.48, "distance_to_the_valence_top_of_the_other_spin_eV": 1.2}, "structure": {"cell": {"a": 6.828, "b": 11.779, "c": 8.095, "beta": 90.37}, "sites": [["Cs", "2a", 0, 0, 0], ["Mn", "2b", 0, 0.6698, 0.5], ["Ti", "2b", 0, 0.3328, 0.5], ["Br", "4c", 0.1355, 0.4959, 0.6841], ["Br", "4c", 0.1761, 0.185, 0.6851], ["Br", "4c", 0.1923, 0.8178, 0.6899]], "relaxed_in": "r²SCAN+U+rVV10 (U = 1.7 eV on Mn and 1.4 eV on Ti)", "starting_structure": "a calculated one from the Alexandria database"}, "ground_state": {"method": "r²SCAN+U+rVV10", "program": "dft", "energy_above_hull_meV_per_atom": 53, "magnetic_order": "ferromagnetic", "kind_of_order_is_decided_in_this_method": false}, "notes_on_the_results": {"notes": ["Electrons, whose edge lies at the zone-boundary point k = (0.5, 0.5, −0.5): 4.70 mₑ at 3° from the normal to the bc plane, 50 at 3° from c and 62 along b, with a harmonic mean of 12.1. Their density-of-states mass, that of one band with both spins which would hold as many carriers as all their valleys do, is 8.02 mₑ. At the edge's own wavevector, the next band of its spin lies 0.13 eV higher. Among the states within 0.1 eV of the edge, that vertical distance falls to about 0.06 eV. The other spin's edge lies about 0.70 eV higher.", "Holes, whose edge lies at the zone-boundary point k = (0.5, 0.5, −0.5): 2.36 mₑ along a, 48.1 along c and 1100 along b, with a harmonic mean of 6.72. Their density-of-states mass, that of one band with both spins which would hold as many carriers as all their valleys do, is 7.20 mₑ. At the edge's own wavevector, the next band of its spin lies 0.70 eV lower. Among the states within 0.1 eV of the edge, that vertical distance falls to about 0.48 eV. The other spin's edge lies about 1.20 eV lower.", "The remaining notes are on the crystal's structure and ground state.", "The crystal's relaxation began in space group P312 with 9 atoms in the primitive cell, and didn't keep that symmetry.", "The magnetic order is undecided, since the lowest states are too close to rank with confidence."], "on_the_method": {"known_error": "We have no test on magnets or on bands as narrow as its electrons' and holes', whose masses depend strongly on the functional and the U, and whose real carriers often hop as small polarons."}}, "run_times": {"this_property": ["r²SCAN+U+rVV10 single point with band energies, 5 runs (9 atoms, 128 k-points, spin-polarised): from 12 s (bands at 1 k-point) to 96 s (bands at 320 k-points) on 16 vCPUs, summing to 4.4 min.", "BoltzTraP2, band interpolation and Boltzmann transport (9 atoms, 3 bands, 255 irreducible k-points): 3 s on 4 vCPUs (Intel Xeon).", "Together these used 71 vCPU-minutes."]}}